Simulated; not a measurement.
{"series": "GaN with 8 Mg on cation sites and 8 Zr on cation sites, in a cell of 48 formula units, as a film", "what_changes": "the strain", "about": "These values are gathered from the members' own records, and the series may have further members that aren't given here. A pair of members is compared in the methods that have both. The methods disagree on it if two put it in opposite orders, each by more than any stated margin, and it's otherwise too close to tell if one is within that margin. Signs are counted likewise. A percentage is null where the mean size is within the margin. Agreement between methods doesn't show that they're right.", "quantities": [{"quantity": "the wurtzite phase's gap, in eV", "methods_and_checks": ["DFT, from structures that the learned potential PET-MAD proposed. Each semilocal functional has its own relaxations, and any other method is a single point on those of r²SCAN+rVV10. A film is a bulk cell, strained from its own composition's stress-free wurtzite phase. The gap counts a defect's level. The nearest checks against measurements follow. The HSE06 gap, against AlScN, AlBN, AlYN and ZnMgO films: 12% off on 13 values (mark 10%); the changes are 39% off; 7 of 8 go the right way. This missed our marks."], "members": [{"member": "-2%", "r²SCAN+rVV10": 2.16, "r²SCAN": 2.17, "PBEsol": 1.7, "LDA": 1.84, "HSE06": 2.96}, {"member": "0%", "r²SCAN+rVV10": 2.15, "r²SCAN": 2.15, "PBEsol": 1.69, "LDA": 1.84, "HSE06": 2.94}, {"member": "2%", "r²SCAN+rVV10": 2.02, "r²SCAN": 2.03, "PBEsol": 1.58, "LDA": 1.74, "HSE06": 2.8}], "agreement": {"margin": 0.03, "all methods": {"on_each_member's_sign": {"agree": 3, "disagree": 0}, "on_each_pair's_order": {"agree": 2, "disagree": 0, "too_close_to_tell": 1}}, "r²SCAN against r²SCAN+rVV10": {"on_each_member's_sign": {"agree": 3, "disagree": 0}, "on_each_pair's_order": {"agree": 2, "disagree": 0, "too_close_to_tell": 1}, "mean_difference": 0.00667, "mean_absolute_difference_as_percent_of_the_mean_size": 0.3, "mean_absolute_difference_in_changes_between_members_as_percent_of_their_mean_size": 7.1}, "PBEsol against r²SCAN+rVV10": {"on_each_member's_sign": {"agree": 3, "disagree": 0}, "on_each_pair's_order": {"agree": 2, "disagree": 0, "too_close_to_tell": 1}, "mean_difference": -0.453, "mean_absolute_difference_as_percent_of_the_mean_size": 21.5, "mean_absolute_difference_in_changes_between_members_as_percent_of_their_mean_size": 14.3}, "LDA against r²SCAN+rVV10": {"on_each_member's_sign": {"agree": 3, "disagree": 0}, "on_each_pair's_order": {"agree": 2, "disagree": 0, "too_close_to_tell": 1}, "mean_difference": -0.303, "mean_absolute_difference_as_percent_of_the_mean_size": 14.4, "mean_absolute_difference_in_changes_between_members_as_percent_of_their_mean_size": 28.6}, "HSE06 against r²SCAN+rVV10": {"on_each_member's_sign": {"agree": 3, "disagree": 0}, "on_each_pair's_order": {"agree": 2, "disagree": 0, "too_close_to_tell": 1}, "mean_difference": 0.79, "mean_absolute_difference_as_percent_of_the_mean_size": 37.4, "mean_absolute_difference_in_changes_between_members_as_percent_of_their_mean_size": 14.3}}}, {"quantity": "the barrier to uniform reversal by the layered hexagonal structure, in meV per formula unit", "methods_and_checks": ["DFT, from structures that the learned potential PET-MAD proposed. Each semilocal functional has its own relaxations, and any other method is a single point on those of r²SCAN+rVV10. A film is a bulk cell, strained from its own composition's stress-free wurtzite phase. A barrier is its top over the starting state, so it leaves out the larger climb from any lower structure on the way. Barriers have no measured values. The nearest checks against measurements follow, for r²SCAN+rVV10. The steepest slope of a uniform reversal's energy against its polarisation, in stress-free cells, against alloy films' coercive fields: 4.0 times as large on 9 values (mark 50%). This missed our marks. In clamped AlScN it's 6 times. Films switch by nuclei and moving walls. That slope's relative changes, against those of coercive fields: the changes are 39% off; 12 of 14 go the right way. This met our marks."], "members": [{"member": "-2%", "r²SCAN+rVV10": 447.4, "r²SCAN": 440.9, "PBEsol": 423.9, "LDA": 443.2, "HSE06": 444.3}, {"member": "0%", "r²SCAN+rVV10": 334.1, "r²SCAN": 335.6, "PBEsol": 314.3, "LDA": 326.1, "HSE06": 337.0}, {"member": "2%", "r²SCAN+rVV10": 239.9, "r²SCAN": 246.2, "PBEsol": 223.2, "LDA": 229.7, "HSE06": 246.5}], "agreement": {"margin": 2.0, "all methods": {"on_each_member's_sign": {"agree": 3, "disagree": 0}, "on_each_pair's_order": {"agree": 3, "disagree": 0}}, "r²SCAN against r²SCAN+rVV10": {"on_each_member's_sign": {"agree": 3, "disagree": 0}, "on_each_pair's_order": {"agree": 3, "disagree": 0}, "mean_difference": 0.433, "mean_absolute_difference_as_percent_of_the_mean_size": 1.4, "mean_absolute_difference_in_changes_between_members_as_percent_of_their_mean_size": 6.2}, "PBEsol against r²SCAN+rVV10": {"on_each_member's_sign": {"agree": 3, "disagree": 0}, "on_each_pair's_order": {"agree": 3, "disagree": 0}, "mean_difference": -20.0, "mean_absolute_difference_as_percent_of_the_mean_size": 5.9, "mean_absolute_difference_in_changes_between_members_as_percent_of_their_mean_size": 3.3}, "LDA against r²SCAN+rVV10": {"on_each_member's_sign": {"agree": 3, "disagree": 0}, "on_each_pair's_order": {"agree": 3, "disagree": 0}, "mean_difference": -7.47, "mean_absolute_difference_as_percent_of_the_mean_size": 2.2, "mean_absolute_difference_in_changes_between_members_as_percent_of_their_mean_size": 2.9}, "HSE06 against r²SCAN+rVV10": {"on_each_member's_sign": {"agree": 3, "disagree": 0}, "on_each_pair's_order": {"agree": 3, "disagree": 0}, "mean_difference": 2.13, "mean_absolute_difference_as_percent_of_the_mean_size": 1.2, "mean_absolute_difference_in_changes_between_members_as_percent_of_their_mean_size": 4.7}}}, {"quantity": "the barrier on the lowest free path found, in meV per formula unit", "methods_and_checks": ["DFT, from structures that the learned potential PET-MAD proposed. Each semilocal functional has its own relaxations, and any other method is a single point on those of r²SCAN+rVV10. A film is a bulk cell, strained from its own composition's stress-free wurtzite phase. A barrier is its top over the starting state, so it leaves out the larger climb from any lower structure on the way. On a free path the rows of atoms needn't reverse in step, so its barrier depends on the cell's size. The main method is r²SCAN+rVV10. The other methods have only the saddle that is highest in the main one. Barriers have no measured values. The nearest checks against measurements follow, for r²SCAN+rVV10. The steepest slope of a uniform reversal's energy against its polarisation, in stress-free cells, against alloy films' coercive fields: 4.0 times as large on 9 values (mark 50%). This missed our marks. In clamped AlScN it's 6 times. Films switch by nuclei and moving walls. That slope's relative changes, against those of coercive fields: the changes are 39% off; 12 of 14 go the right way. This met our marks."], "members": [{"member": "-2%", "r²SCAN+rVV10": 90.0, "r²SCAN": 85.4, "PBEsol": 85.7, "LDA": 90.7, "HSE06": 83.3}, {"member": "0%", "r²SCAN+rVV10": 90.4, "r²SCAN": 86.0, "PBEsol": 85.3, "LDA": 90.5, "HSE06": 83.8}, {"member": "2%", "r²SCAN+rVV10": 77.6, "r²SCAN": 74.8, "PBEsol": 72.4, "LDA": 76.0, "HSE06": 73.4}], "agreement": {"margin": 2.0, "all methods": {"on_each_member's_sign": {"agree": 3, "disagree": 0}, "on_each_pair's_order": {"agree": 2, "disagree": 0, "too_close_to_tell": 1}}, "r²SCAN against r²SCAN+rVV10": {"on_each_member's_sign": {"agree": 3, "disagree": 0}, "on_each_pair's_order": {"agree": 2, "disagree": 0, "too_close_to_tell": 1}, "mean_difference": -3.93, "mean_absolute_difference_as_percent_of_the_mean_size": 4.6, "mean_absolute_difference_in_changes_between_members_as_percent_of_their_mean_size": 14.1}, "PBEsol against r²SCAN+rVV10": {"on_each_member's_sign": {"agree": 3, "disagree": 0}, "on_each_pair's_order": {"agree": 2, "disagree": 0, "too_close_to_tell": 1}, "mean_difference": -4.87, "mean_absolute_difference_as_percent_of_the_mean_size": 5.7, "mean_absolute_difference_in_changes_between_members_as_percent_of_their_mean_size": 7.0}, "LDA against r²SCAN+rVV10": {"on_each_member's_sign": {"agree": 3, "disagree": 0}, "on_each_pair's_order": {"agree": 2, "disagree": 0, "too_close_to_tell": 1}, "mean_difference": -0.267, "mean_absolute_difference_as_percent_of_the_mean_size": 0.9, "mean_absolute_difference_in_changes_between_members_as_percent_of_their_mean_size": 18.0}, "HSE06 against r²SCAN+rVV10": {"on_each_member's_sign": {"agree": 3, "disagree": 0}, "on_each_pair's_order": {"agree": 2, "disagree": 0, "too_close_to_tell": 1}, "mean_difference": -5.83, "mean_absolute_difference_as_percent_of_the_mean_size": 6.8, "mean_absolute_difference_in_changes_between_members_as_percent_of_their_mean_size": 19.5}}}, {"quantity": "the polarisation that reverses by the layered hexagonal structure, in μC/cm²", "methods_and_checks": ["DFT, from structures that the learned potential PET-MAD proposed. Each semilocal functional has its own relaxations, and any other method is a single point on those of r²SCAN+rVV10. A film is a bulk cell, strained from its own composition's stress-free wurtzite phase. The nearest checks against measurements follow, for r²SCAN+rVV10. The polarisation, against the remanent one of AlScN, AlBN, AlYN, AlGdN, GaScN and ZnMgO films: 7% off on 15 values (mark 10%); the changes are 37% off; 6 of 6 go the right way. This met our marks."], "members": [{"member": "-2%", "r²SCAN+rVV10": 128.9, "r²SCAN": 128.4, "PBEsol": 128.8, "LDA": 131.1}, {"member": "0%", "r²SCAN+rVV10": 118.8, "r²SCAN": 118.7, "PBEsol": 118.8, "LDA": 120.6}, {"member": "2%", "r²SCAN+rVV10": 108.5, "r²SCAN": 108.9, "PBEsol": 108.5, "LDA": 109.6}], "agreement": {"margin": 0.3, "all methods": {"on_each_member's_sign": {"agree": 3, "disagree": 0}, "on_each_pair's_order": {"agree": 3, "disagree": 0}}, "r²SCAN against r²SCAN+rVV10": {"on_each_member's_sign": {"agree": 3, "disagree": 0}, "on_each_pair's_order": {"agree": 3, "disagree": 0}, "mean_difference": -0.0667, "mean_absolute_difference_as_percent_of_the_mean_size": 0.3, "mean_absolute_difference_in_changes_between_members_as_percent_of_their_mean_size": 4.4}, "PBEsol against r²SCAN+rVV10": {"on_each_member's_sign": {"agree": 3, "disagree": 0}, "on_each_pair's_order": {"agree": 3, "disagree": 0}, "mean_difference": -0.0333, "mean_absolute_difference_as_percent_of_the_mean_size": 0.0, "mean_absolute_difference_in_changes_between_members_as_percent_of_their_mean_size": 0.5}, "LDA against r²SCAN+rVV10": {"on_each_member's_sign": {"agree": 3, "disagree": 0}, "on_each_pair's_order": {"agree": 3, "disagree": 0}, "mean_difference": 1.7, "mean_absolute_difference_as_percent_of_the_mean_size": 1.4, "mean_absolute_difference_in_changes_between_members_as_percent_of_their_mean_size": 5.4}}}]}